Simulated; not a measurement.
{"material": "amorphous SiO₂/largely crystalline HfO₂ with an oxide layer of 75% Ga and 25% Sc", "family": "dipole layers between amorphous silica and largely crystalline hafnia", "design": {"dopant": "Sc", "codopant": "Ga", "share": 75}, "added_cations_1e14_per_cm2": {"Ga": 5.44, "Sc": 1.81}, "method": "Learned potentials made this structure. NEP89 quenched the two films, and PET-MAD relaxed them, and then, with every mass set to 25 u, melted the middle of the stack at 5000 K, held it at 3200 K for 4.5 ps, cooled it to 1400 K in 9 ps and then to 100 K, and relaxed it. r²SCAN at 500 eV (PAW, Γ point, dipole correction) then relaxed it for up to 12 steps, towards 0.12 eV/Å. Atoms tagged 0 stayed where the potentials put them, and those tagged 2 moved as one body. The undoped stacks' and crystalline oxides' values were calculated beforehand in the DFT code, with the same PAW files. A threshold shift is the vacuum step of a blank, which is the same stack with a layer of HfO₂, less this stack's.", "check_against_measurements": "This method missed its check: for six elements, differences between mean shifts were 0.32 V off, where 0.25 was allowed and predicting no change gives 0.44. That supports a large change's direction, and not its size. The other quantities are unchecked. No measured shift was compared for Ga. Measured with Sc alone, in other stacks: −0.05 V for a whole film of its oxide, with fixed charge taken out (Adachi et al., ECS Transactions 11(4), 157, 2007).", "limits": "There is no silicon channel, gate metal or fixed charge, and the layer was put at the interface by hand. The potentials have no explicit long-range electrostatics. PET-MAD's energies favour large dipoles more than r²SCAN's do, so it probably exaggerates differences between layers. The slab's free faces can set its gap. The melt's height is fixed by an assumed volume for each oxide, which the added thickness mostly repeats.", "note": "This is one small glass. Its step scatters from glass to glass by 0.6 to 1.2 V, depending on the layer, so only the mean of many is a prediction. A state's shares are as the DFT code divides it among the atoms, and another division would give other shares.", "zero_of_the_shifts": "The blank only adds HfO₂ to HfO₂, which should shift nothing, yet its vacuum step lies 0.26 ± 0.05 V from that of the stack with no layer, for an unknown cause. So the zero of these shifts is unsure by about that much, and those from the blank were mostly more negative than the measured ones.", "threshold_shift_of_all_cells_V": {"mean": 0.043, "standard_error": 0.068, "cells": 127, "mean_from_the_stack_with_no_layer": 0.308}, "r2SCAN": {"vacuum_step_hafnia_less_silica_eV": -0.737, "slab_gap_eV": 3.982, "highest_filled_state_shares": {"O": 0.94, "Si": 0.0, "Hf": 0.05, "Sc": 0.0, "Ga": 0.01}, "lowest_empty_state_shares": {"O": 0.39, "Si": 0.0, "Hf": 0.61, "Sc": 0.0, "Ga": 0.0}, "threshold_shift_V": -0.678, "largest_force_left_eV_per_angstrom": 0.088, "dopants": {"Ga": {"effective_coordination_number": 4.16, "oxygen_bond_angstrom": 1.865, "share_of_its_oxygens_on_Si": 0.36, "share_of_its_oxygens_on_Hf": 0.59}, "Sc": {"effective_coordination_number": 5.65, "oxygen_bond_angstrom": 2.173, "share_of_its_oxygens_on_Si": 0.27, "share_of_its_oxygens_on_Hf": 0.73}}, "Si_O_Si_bridges": 41, "oxygens_on_one_Si": 13, "O_O_bonds": 0}, "structure_from_the_learned_potentials": {"cell_angstrom": [10.5, 10.5, 28.0], "elements": "O O O O O Si Si O Si Si Si O Si Si O O O Si O Si Si O O Si Si Si O O O O O Si O O O O O O O O Si O O O Si O O O O O O O O Si O O O Si Si O Si Si Si O Si O Si O O O O O Hf O O O Hf O Hf O O O O O O O Hf O O O Hf Hf O O O O Hf O O O O O O Hf Hf O Hf O Hf O O Hf O O Hf Hf O O Hf O Hf O Hf O Hf O Hf O O Hf O Hf O O Hf O O O O O O O Hf Hf O Sc Ga Ga Sc O O O Ga Ga O O O O Ga O Ga O O O", "tags": "10101100000011110010110100110001001100111010000101011100101101001011011021122222121211221221222121211111111222211122211221121112221212122121121111111111111111111111", "positions_angstrom": [[9.837, 9.958, 9.601], [6.463, 9.793, 5.039], [9.812, 3.415, 17.039], [7.145, 3.904, 5.42], [10.43, 7.849, 16.94], [9.32, 0.763, 8.798], [5.062, 9.721, 5.877], [4.737, 3.018, 5.963], [2.286, 0.317, 5.957], [1.471, 7.931, 7.226], [6.609, 5.971, 8.312], [3.157, 4.156, 7.693], [3.408, 6.228, 11.106], [8.814, 4.687, 11.63], [1.27, 8.308, 8.872], [4.545, 5.29, 11.802], [5.326, 6.929, 7.938], [5.747, 4.28, 6.155], [2.233, 6.465, 12.13], [3.699, 2.698, 7.153], [0.816, 9.396, 10.029], [3.908, 1.268, 10.97], [3.79, 0.089, 5.321], [5.735, 4.192, 11.854], [8.681, 3.822, 5.988], [6.807, 9.943, 8.307], [7.009, 0.136, 13.986], [1.718, 0.289, 10.019], [4.597, 8.189, 5.768], [6.177, 4.528, 7.706], [0.676, 4.201, 8.332], [4.379, 2.396, 9.914], [8.748, 3.639, 7.608], [8.982, 10.395, 5.1], [9.36, 6.074, 15.568], [9.63, 5.996, 12.046], [1.889, 9.407, 6.669], [8.011, 6.479, 7.592], [9.855, 2.136, 9.495], [7.678, 0.741, 8.789], [2.168, 4.298, 8.949], [4.516, 2.015, 8.372], [4.23, 7.509, 10.515], [9.978, 0.842, 7.316], [9.97, 1.032, 5.7], [5.452, 10.163, 7.416], [8.366, 7.775, 5.277], [2.627, 2.926, 9.897], [2.732, 6.909, 6.974], [0.861, 8.914, 11.58], [0.962, 0.732, 5.093], [1.526, 2.028, 12.178], [2.708, 5.776, 14.791], [0.75, 9.158, 13.24], [9.45, 2.54, 5.341], [2.49, 1.681, 6.83], [6.638, 6.486, 9.897], [7.912, 9.303, 5.618], [5.848, 7.847, 10.552], [4.208, 0.56, 17.113], [9.066, 6.73, 6.332], [8.956, 7.533, 16.23], [4.341, 6.862, 6.628], [4.889, 5.607, 5.723], [2.274, 1.494, 10.908], [9.337, 5.275, 5.65], [9.71, 3.639, 8.888], [6.341, 9.086, 9.586], [0.046, 7.358, 6.662], [2.64, 5.523, 9.816], [9.043, 4.543, 10.01], [7.828, 9.237, 7.252], [9.749, 9.28, 21.421], [2.509, 2.258, 15.391], [4.644, 4.158, 17.618], [0.362, 0.53, 21.141], [7.081, 7.529, 22.512], [5.929, 2.28, 22.951], [4.49, 2.278, 21.431], [3.121, 9.271, 22.893], [9.657, 9.478, 19.259], [0.677, 5.78, 22.957], [1.8, 9.204, 18.864], [5.93, 5.783, 22.951], [9.522, 0.46, 16.987], [10.29, 2.088, 14.834], [7.082, 4.03, 22.517], [3.12, 5.774, 22.905], [4.48, 8.802, 14.772], [0.363, 4.028, 21.144], [9.747, 2.28, 21.424], [3.189, 7.721, 18.696], [3.084, 0.528, 20.946], [5.61, 4.028, 21.135], [3.121, 2.27, 22.91], [5.518, 3.181, 13.038], [9.748, 5.78, 21.42], [4.337, 1.991, 19.321], [0.678, 2.277, 22.961], [2.652, 5.85, 19.141], [7.154, 5.516, 19.113], [2.003, 9.931, 13.926], [7.798, 2.307, 14.911], [5.345, 2.234, 17.621], [0.932, 2.139, 16.65], [5.145, 5.884, 15.572], [8.815, 0.291, 14.893], [5.611, 7.526, 21.126], [4.492, 5.776, 21.43], [3.087, 7.516, 20.945], [8.368, 2.283, 22.889], [7.036, 7.741, 19.122], [5.218, 7.142, 18.392], [2.719, 7.5, 16.74], [1.83, 7.525, 22.53], [1.828, 4.025, 22.537], [8.337, 4.03, 20.932], [6.992, 9.653, 18.816], [6.037, 5.566, 17.297], [8.337, 0.534, 20.932], [7.078, 0.53, 22.514], [9.518, 2.288, 19.387], [2.978, 0.46, 18.779], [8.369, 9.28, 22.882], [1.506, 4.321, 19.018], [1.741, 2.268, 18.574], [8.421, 0.561, 18.801], [3.085, 4.017, 20.953], [0.679, 9.277, 22.958], [4.494, 9.276, 21.423], [9.98, 10.139, 13.466], [1.83, 0.526, 22.532], [9.291, 3.356, 12.441], [0.365, 7.53, 21.136], [8.507, 3.991, 18.678], [5.93, 9.28, 22.944], [8.369, 5.784, 22.884], [1.628, 0.203, 16.854], [8.34, 7.528, 20.929], [4.235, 9.37, 19.373], [10.132, 5.201, 19.145], [5.608, 0.53, 21.129], [8.969, 3.905, 15.334], [3.264, 0.289, 15.182], [5.498, 3.395, 10.399], [3.601, 4.128, 15.719], [6.057, 1.891, 14.203], [0.372, 2.902, 13.258], [1.111, 6.26, 15.908], [8.54, 8.848, 15.42], [7.191, 2.195, 18.326], [0.642, 7.687, 13.994], [5.633, 9.494, 13.449], [0.67, 6.129, 12.975], [1.725, 4.405, 16.949], [0.434, 4.584, 14.153], [6.108, 8.36, 12.076], [7.558, 4.391, 16.76], [0.321, 9.481, 17.748], [7.218, 4.816, 11.909], [3.864, 7.17, 15.252], [5.115, 2.64, 15.654], [4.614, 0.632, 13.77], [7.732, 7.258, 17.297]]}, "structure_after_r2SCAN": {"cell_angstrom": [10.5, 10.5, 28.0], "elements": "O O O O O Si Si O Si Si Si O Si Si O O O Si O Si Si O O Si Si Si O O O O O Si O O O O O O O O Si O O O Si O O O O O O O O Si O O O Si Si O Si Si Si O Si O Si O O O O O Hf O O O Hf O Hf O O O O O O O Hf O O O Hf Hf O O O O Hf O O O O O O Hf Hf O Hf O Hf O O Hf O O Hf Hf O O Hf O Hf O Hf O Hf O Hf O O Hf O Hf O O Hf O O O O O O O Hf Hf O Sc Ga Ga Sc O O O Ga Ga O O O O Ga O Ga O O O", "tags": "10101100000011110010110100110001001100111010000101011100101101001011011021122222121211221221222121211111111222211122211221121112221212122121121111111111111111111111", "positions_angstrom": [[9.842, 9.93, 9.563], [6.463, 9.793, 5.039], [9.897, 3.23, 16.778], [7.145, 3.904, 5.42], [10.493, 7.562, 16.719], [9.322, 0.748, 8.795], [5.062, 9.721, 5.877], [4.737, 3.018, 5.963], [2.286, 0.317, 5.957], [1.471, 7.931, 7.226], [6.609, 5.971, 8.312], [3.157, 4.156, 7.693], [3.446, 6.226, 11.07], [8.798, 4.682, 11.636], [1.269, 8.252, 8.839], [4.557, 5.273, 11.787], [5.326, 6.929, 7.938], [5.747, 4.28, 6.155], [2.282, 6.505, 12.082], [3.699, 2.698, 7.153], [0.821, 9.353, 9.96], [3.925, 1.234, 10.901], [3.79, 0.089, 5.321], [5.746, 4.178, 11.823], [8.681, 3.822, 5.988], [6.807, 9.943, 8.307], [7.044, -0.074, 13.849], [1.756, 0.221, 9.887], [4.597, 8.189, 5.768], [6.177, 4.528, 7.706], [0.676, 4.201, 8.332], [4.386, 2.408, 9.902], [8.748, 3.639, 7.608], [8.982, 10.395, 5.1], [9.381, 5.85, 15.287], [9.677, 5.968, 11.965], [1.889, 9.407, 6.669], [8.011, 6.479, 7.592], [9.879, 2.114, 9.485], [7.679, 0.741, 8.788], [2.169, 4.29, 8.942], [4.516, 2.015, 8.372], [4.266, 7.49, 10.454], [9.978, 0.842, 7.316], [9.97, 1.032, 5.7], [5.452, 10.163, 7.416], [8.366, 7.775, 5.277], [2.628, 2.907, 9.864], [2.732, 6.909, 6.974], [0.901, 8.806, 11.461], [0.962, 0.732, 5.093], [1.484, 1.916, 12.027], [2.797, 5.532, 14.606], [0.789, 9.027, 13.108], [9.45, 2.54, 5.341], [2.49, 1.681, 6.83], [6.668, 6.435, 9.881], [7.912, 9.303, 5.618], [5.889, 7.79, 10.506], [4.327, 0.323, 16.87], [9.066, 6.73, 6.332], [9.024, 7.304, 15.971], [4.341, 6.862, 6.628], [4.889, 5.607, 5.723], [2.294, 1.416, 10.794], [9.337, 5.275, 5.65], [9.715, 3.618, 8.883], [6.369, 9.052, 9.568], [0.046, 7.358, 6.662], [2.667, 5.502, 9.804], [9.016, 4.464, 10.027], [7.828, 9.237, 7.252], [9.942, 9.0, 21.145], [2.511, 2.035, 15.174], [4.74, 3.906, 17.364], [0.555, 0.25, 20.866], [7.274, 7.25, 22.236], [6.122, 2.0, 22.675], [4.683, 1.998, 21.156], [3.314, 8.992, 22.618], [9.84, 9.233, 18.982], [0.87, 5.5, 22.681], [1.955, 8.938, 18.636], [6.123, 5.503, 22.675], [9.659, 0.283, 16.73], [10.325, 1.924, 14.633], [7.274, 3.751, 22.241], [3.313, 5.495, 22.629], [4.497, 8.609, 14.625], [0.556, 3.748, 20.869], [9.94, 2.0, 21.148], [3.328, 7.448, 18.467], [3.277, 0.248, 20.67], [5.803, 3.748, 20.86], [3.314, 1.991, 22.634], [5.543, 3.077, 12.924], [9.941, 5.5, 21.144], [4.499, 1.728, 19.063], [0.871, 1.998, 22.685], [2.73, 5.591, 18.898], [7.304, 5.256, 18.855], [2.055, 9.81, 13.728], [7.821, 2.083, 14.721], [5.474, 1.997, 17.376], [0.95, 1.865, 16.466], [5.263, 5.689, 15.317], [8.862, 0.113, 14.714], [5.804, 7.246, 20.85], [4.685, 5.496, 21.155], [3.28, 7.236, 20.67], [8.561, 2.004, 22.613], [7.171, 7.44, 18.881], [5.325, 6.834, 18.196], [2.788, 7.222, 16.53], [2.022, 7.246, 22.255], [2.021, 3.745, 22.261], [8.53, 3.75, 20.656], [7.17, 9.356, 18.579], [6.126, 5.324, 17.03], [8.53, 0.254, 20.656], [7.271, 0.251, 22.239], [9.691, 2.017, 19.106], [3.128, 0.188, 18.53], [8.562, 9.001, 22.606], [1.641, 4.036, 18.804], [1.893, 1.996, 18.327], [8.564, 0.29, 18.548], [3.278, 3.738, 20.677], [0.872, 8.998, 22.682], [4.687, 8.996, 21.147], [10.016, 10.009, 13.278], [2.023, 0.246, 22.257], [9.234, 3.38, 12.538], [0.558, 7.251, 20.861], [8.639, 3.722, 18.413], [6.123, 9.0, 22.669], [8.562, 5.504, 22.608], [1.728, -0.072, 16.621], [8.532, 7.248, 20.654], [4.405, 9.102, 19.096], [10.27, 4.937, 18.904], [5.801, 0.25, 20.854], [8.996, 3.701, 15.073], [3.345, 0.123, 14.974], [5.503, 3.424, 10.344], [3.632, 3.857, 15.511], [6.101, 1.682, 13.982], [0.42, 2.809, 13.138], [1.194, 5.944, 15.76], [8.622, 8.656, 15.219], [7.33, 1.922, 18.078], [0.665, 7.589, 13.89], [5.672, 9.302, 13.355], [0.726, 6.044, 12.884], [1.82, 4.141, 16.733], [0.588, 4.467, 13.997], [6.202, 8.181, 12.03], [7.61, 4.116, 16.506], [0.494, 9.175, 17.496], [7.21, 4.839, 11.914], [3.937, 6.938, 15.048], [5.112, 2.353, 15.417], [4.66, 0.438, 13.507], [7.785, 7.0, 17.014]]}, "run_times": ["melt and quench of 2 cells with the learned potential PET-MAD, 64 runs (164 atoms): 2,055 to 5,384 s each on 4 vCPUs (AMD EPYC, Intel Xeon).", "r²SCAN relaxation, 128 runs (164 atoms): 103 to 858 s each on 16 vCPUs (AMD EPYC, Intel Xeon).", "HSE06 single point, 4 runs (164 atoms): 388 to 704 s each on 16 vCPUs (AMD EPYC, Intel Xeon)."]}